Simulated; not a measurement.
{"film": "amorphous In–Ga oxide (In:Ga = 1:1)", "defect": "one F in place of an O", "series": "F atoms in place of O in amorphous In–Ga oxide (In:Ga = 1:1), from site to site", "method": "Plane-wave PAW DFT in our DFT code, at the one k-point (¼, ¼, ¼) and at the film's own fixed lattice. r²SCAN found the structures, with the middle of a smooth cutoff at 330 eV in the searches and then at 540 eV. HSE06, DD-PBE0 and HISS are single points at those structures, at 510 eV. DD-PBE0 has 1/ε∞ = 0.275 of exact exchange, by the film's calculated ε∞, and HISS is a double range-separated hybrid. An even number of electrons was relaxed without spin, and then tested for a lower magnetic state in r²SCAN, but not in the hybrids. \"HSE06, relaxed\" is no single point, but has each structure converged again in HSE06. At each charge DFT relaxed starting structures about the site. Where a first round of those gave a form of the wanted sort, with an even number of electrons, a learned potential proposed more. The lowest form of that sort was taken, which needn't be the lowest in the cell. Where hops were searched, it then settled, step by step, into any lower minimum that it reaches with its charge kept, either over less than 0.2 eV or, if that minimum is no hop away, by a way no higher than its lowest hop. The film wasn't annealed about it. At +1 it's the ion F⁻ at the chosen O's site, or within 2.5 Å of it. At −1, r²SCAN searched for a form that traps two further electrons on metals, of which one lies within 4.2 Å of that site or of the ion. Where there is none, or the level (+1/−1) lies over the conduction edge, it's a shallow donor as far as this search shows, and any such trap is at most metastable. Its starts had the ion at or beside its site, so that form and level are for an ion that has had no time to diffuse away. Parting into a neutral vacancy and a distant ion is often lower, and is estimated apart, where both were calculated. That adds the vacancy's formation energy to that of the added ion that is its cell's lowest in r²SCAN, with no interaction or barrier. Charge 0 wasn't searched, since all three traps of one electron that we tested gave it to the band in a larger cell. A formation energy has the Fermi level at the same method's conduction edge, counts F from ½F₂ and O from ½O₂ at rest, and has Kumagai and Oba's correction for a charge's images. A level (q/q′) is the Fermi level at which those charges' lowest forms tie. Unless they say otherwise, levels are counted from the same method's conduction edge in the perfect cell, with its atoms at rest, so a positive one is in the band. The valence edge is that cell's highest filled level, and a level under it means that the holes would rather be in the band. Two charges' forms may lie at different places, and what is calculated from both then includes the energy of that move. The edges are from a 2×2×2 mesh through Γ. Electrons that spread over more than a quarter of the atoms are the band's, and give no value. Atoms' charges and spins, lengths and harmonic wavenumbers are r²SCAN's, the last with all but the defect's own atoms held. A free energy adds the ideal gases, those atoms' modes and an O₂'s spin states, less the chosen O's three modes for each O of the film that those atoms include or replace, and no other change in the film's vibrations or edges. To see whether the glass itself had relaxed, each of r²SCAN's forms was undone and relaxed, which can miss a gain. A form one hop away wasn't, and may include one. It's the end of a hop that was recorded, and others may end lower. In, Ga and Zn count as bonded to O, F or N within 2.65, 2.35 and 2.5 Å, and to Cl within 0.35 more. Two anions are bonded within 2.1 Å, or 2.3 with Cl. A metal's count of O leaves out an added O₂. Its bond to O is broken or made if it passes that length by 0.15 Å on both sides. Coordinates are in Å from the middle of the defect's anions, or from the O that has most of a lone hole, as are a form's distances to the chosen site and to other forms. The film's change leaves out any atom that is added or taken out, with its bonds.", "film's_making": "The film is modelled by 8 cubic, periodic and stoichiometric cells of 180 atoms, with no surface and no hydrogen of their own. A learned potential cooled each from a melt, at 10 K/ps from 1,900 to 700 K, at no pressure. r²SCAN relaxed the cells to zero pressure, though a cube keeps a shear stress of about 1 GPa, and aged them: it put a vacancy (neutral, and +2) or a proton at each O, or a hydride beside each metal atom, relaxed, undid that and relaxed again, and kept any form that was over 0.04 eV lower with no O–O or metal–metal bond. A wider search can still find lower ones. A sputtered or ALD film isn't made so, and its structure may differ.", "known_errors": "At 30 sites of ten such defects in three compositions, r²SCAN's search was repeated with up to twice the starts and other random shakes. Of their 55 forms, 51 kept their energy within 0.05 eV. The other four differed by 0.3 to 0.5 eV (20 to 35% of r²SCAN's mean gap), two each way, so a search can miss a lower form. The two that fell were among the five traps beside F or Cl, so the level (+1/−1) may well be too high, there by 0.15 eV. In cells four times as large, relaxed again in r²SCAN at the lower cutoff and with no new search, 55 formation energies moved by 0.13 eV, and 39 levels by 0.12 (root mean squares; both about 9% of that gap). Those of charged added O, of two holes and of two trapped electrons moved by up to 0.5. At the same structures, 16 r²SCAN levels differed in VASP by 0.04 eV, and 47 formation energies by 0.08 (root mean squares; 3 and 6% of that gap). From each method's conduction edge, 27 two-electron levels of added O, and of N, F or Cl in an O's place, lay on average 0.60 eV higher in r²SCAN than in the RPA with G₀W₀'s edge, and 0.42 higher in HSE06 (20 and 14% of G₀W₀'s gap). DD-PBE0's and HISS's differed from the RPA's by 2 and 4% of it (root mean squares).", "lab_check": "No energy or level of this defect in an amorphous film was compared with a measurement, so those and their trends with composition are unchecked. In crystals, the enthalpies of making ZnF₂ and GaF₃ from their metals' oxides and F₂, with O₂ given off, were compared with measured ones, at 298 K and with r²SCAN's harmonic modes. HSE06's were 2.5% off (0.05 eV for each F; a root mean square), within our bar of 0.2 eV, r²SCAN's and DD-PBE0's 3%, and HISS's 6%. In crystalline In₂O₃ and ZnO, r²SCAN's search found no form that traps further electrons. That agrees with measured films of In₂O₃ and (Mg,Zn)O, in which F is a shallow donor, though most of their F gives no carrier. HSE06's gap of amorphous InGaZnO₄ is 21% under measured ones, and DD-PBE0's and HISS's are 8 to 9% over.", "cell": {"atoms": "In36 Ga36 O108", "side_Å": 13.16, "film's_density_g/cm³": 6.02}, "site": "cell 8, site 169 (In2Ga2), an O that was chosen at random, apart from its cell's others", "that_O_in_the_perfect_film": {"its_metals_(and_how_many_O_each_has)": "Ga at 1.82 Å (4 O), Ga at 2.01 Å (5 O), In at 2.16 Å (6 O), In at 2.20 Å (7 O)", "Bader_charge_e": -1.3, "electron's_potential_energy_over_the_mean_at_O_eV": -0.1, "atoms_within_3.5_Å_of_it_xyz": "O 0.00 0.00 0.00; Ga -0.71 -0.91 1.41; Ga 1.90 -0.12 0.66; In 0.20 -0.28 -2.14; In 0.46 2.14 -0.09; O 1.95 0.80 -1.13; O 0.93 -0.64 2.23; O -2.53 0.82 -0.85; O 0.58 -2.29 -1.55; O -1.92 0.22 2.12; O -0.38 1.82 -2.25; O 2.26 1.61 1.37; O -1.41 -2.57 1.21; O -0.21 2.46 2.04; O 3.16 -1.36 0.06"}, "cell's_gap_eV": {"r²SCAN": 1.48, "HSE06": 2.55, "DD-PBE0": 3.5, "HISS": 3.57, "HSE06, relaxed": 2.63}, "calculated_static_permittivity_in_the_correction": 12.9, "charges": [{"charge": "+1", "starting_structures": "26", "it_is": "a fluoride ion", "its_anions": [{"atom": "F", "its_metals_(and_how_many_O_each_has)": "Ga at 1.85 Å (3 O), In at 2.21 Å (5 O), In at 2.38 Å (6 O)", "Bader_charge_e": -0.79}], "from_the_chosen_site_Å": 0.47, "film's_change": {"furthest_move": "Ga by 0.58 Å", "move_over_0.5_Å": "1 Ga"}, "atoms_within_3.5_Å_xyz": "F 0.00 0.00 0.00; Ga -0.18 -0.96 1.57; In 0.71 -0.29 -2.08; In 0.98 2.17 0.05; O 2.31 0.61 -0.74; O -2.24 0.91 -0.78; O -1.39 0.19 2.23; O 1.50 -0.61 2.17; O 0.13 1.80 -2.08; O 1.02 -2.25 -1.39; O -0.92 -2.57 1.29; Ga 2.86 -0.03 1.04; O 0.25 2.46 2.12; In -3.13 0.61 1.01; Ga -1.62 2.40 -1.69; O -0.98 -1.45 -2.91", "its_own_atoms'_wavenumbers_cm⁻¹": [526, 292, 213], "formation_energy_eV": {"r²SCAN": -1.15, "HSE06": -0.88, "DD-PBE0": -0.49, "HISS": -0.46, "HSE06, relaxed": -0.86}, "of_which_the_images'_correction_in_r²SCAN_eV": 0.11, "to_add_for_a_free_energy_eV": {"against": "1 bar of F₂ and 0.2 bar of O₂", "100 °C": -0.06, "250 °C": -0.09, "400 °C": -0.12}}, {"charge": "−1", "starting_structures": "45, of which 33 shared their charge with a band, or had no bond to hold it", "it_is": "a fluoride ion, with two electrons trapped near it", "its_anions": [{"atom": "F", "its_metals_(and_how_many_O_each_has)": "Ga at 2.06 Å (3 O), In at 2.21 Å (5 O), In at 2.33 Å (5 O)", "Bader_charge_e": -0.8}], "trapped_electrons": {"of_the_highest_filled_level": "Ga with 3 O has 25% (and gains 0.84 e), Ga with 3 O has 12% (and gains 0.32 e)", "closest_of_those_metals": "Ga–Ga at 2.48 Å, against 2.82 in the perfect film"}, "from_the_chosen_site_Å": 0.85, "film's_change": {"furthest_move": "O by 1.11 Å", "move_over_0.5_Å": "3 O, 1 Ga and 1 In", "bonds_broken": "1 In–O and 2 Ga–O", "bonds_made": "2 Ga–O"}, "atoms_within_3.5_Å_xyz": "F 0.00 0.00 0.00; Ga 0.23 -1.12 1.71; In 0.84 -0.49 -1.98; In 1.32 1.87 0.45; O -1.18 0.01 2.23; O -2.28 0.78 -0.86; O 2.43 0.41 -0.71; O 0.11 1.50 -2.27; Ga 2.55 -0.66 0.98; Ga -1.33 2.24 -1.45; O 1.23 -2.44 -1.26; In -2.84 0.42 1.11; O -0.45 3.08 0.02; O -0.65 -2.75 1.55; O 0.56 2.21 2.44; O -0.82 -1.69 -2.77", "its_own_atoms'_wavenumbers_cm⁻¹": [381, 318, 176], "trapped_electrons'_Kohn–Sham_level_from_the_conduction_edge_eV": {"r²SCAN": -0.42, "HSE06": -1.02, "DD-PBE0": -1.87, "HISS": -1.61, "HSE06, relaxed": -1.19}, "formation_energy_eV": {"r²SCAN": 1.08, "HSE06": 1.15, "DD-PBE0": 0.8, "HISS": 1.16, "HSE06, relaxed": 1.08}, "of_which_the_images'_correction_in_r²SCAN_eV": 0.08, "to_add_for_a_free_energy_eV": {"against": "1 bar of F₂ and 0.2 bar of O₂", "100 °C": -0.08}}], "between_the_charges'_forms_in_r²SCAN_Å": {"+1 and −1": 0.5}, "levels_from_the_conduction_edge_eV": {"(+1/−1)": {"r²SCAN": 1.11, "HSE06": 1.02, "DD-PBE0": 0.64, "HISS": 0.81, "HSE06, relaxed": 0.97}}, "stablest_of_these_charges_at_the_conduction_edge,_before_any_hop": {"r²SCAN": "+1", "HSE06": "+1", "DD-PBE0": "+1", "HISS": "+1", "HSE06, relaxed": "+1"}, "those_methods_agree_on_it": true, "formation_energy_of_this_site's_bare_vacancy,_before_any_settling_elsewhere,_by_charge_eV": {"+2": {"r²SCAN": 2.29, "HSE06": 2.67, "DD-PBE0": 3.54, "HISS": 3.91, "HSE06, relaxed": 2.74}, "0": {"r²SCAN": 3.36, "HSE06": 3.25, "DD-PBE0": 3.35, "HISS": 3.85, "HSE06, relaxed": 3.23}}, "energy_of_filling_it_from_½F₂,_with_electrons_at_the_conduction_edge_eV": {"from charge 0 to +1": {"r²SCAN": -4.5, "HSE06": -4.13, "DD-PBE0": -3.83, "HISS": -4.31, "HSE06, relaxed": -4.09}, "from charge +2 to +1": {"r²SCAN": -3.44, "HSE06": -3.55, "DD-PBE0": -4.03, "HISS": -4.37, "HSE06, relaxed": -3.6}}, "if_it_parts_into_that_vacancy_and_a_distant_ion": {"added_ions_compared_in_this_cell": 2, "formation_energy_of_the_lowest_at_−1_eV": {"r²SCAN": -3.25, "HSE06": -3.16, "DD-PBE0": -3.59, "HISS": -3.74, "HSE06, relaxed": -3.2}, "its_sum_with_the_neutral_vacancy's_eV": {"r²SCAN": 0.1, "HSE06": 0.09, "DD-PBE0": -0.25, "HISS": 0.1, "HSE06, relaxed": 0.03}, "that_sum_over_the_searched_form_at_−1_eV": {"r²SCAN": -0.97, "HSE06": -1.06, "DD-PBE0": -1.05, "HISS": -1.06, "HSE06, relaxed": -1.04}, "level_(+1/−1)_with_that_sum,_from_the_conduction_edge_eV": {"r²SCAN": 0.62, "HSE06": 0.49, "DD-PBE0": 0.12, "HISS": 0.28, "HSE06, relaxed": 0.45}}, "notes": ["At charge −1, in r²SCAN, the highest filled level lies within 0.55 eV of the conduction edge, so in a larger cell the band may take its electrons.", "In r²SCAN, HSE06, DD-PBE0, HISS and relaxed HSE06 it's a shallow donor here, unless the ion can leave its site behind, and this form at −1 is at most metastable."], "note_on_the_runs": "A run of rough relaxations has up to four, with the time of all and the steps of the longest.", "run_times": ["rough r²SCAN relaxations of a search, in our DFT code, 29 runs (180 atoms): 187 to 2,396 s each on 4 vCPUs (AMD EPYC, Intel Xeon).", "relaxations with a learned potential, and not DFT (180 atoms): 8 s on one shared H100.", "r²SCAN relaxation and single point, in our DFT code, 2 runs (180 atoms): 189 to 342 s each on 8 vCPUs (AMD EPYC).", "single points in HSE06, DD-PBE0, HISS, with the search for lower states, in our DFT code, 2 runs (180 atoms): 41 to 43 s each on one H100.", "HSE06 relaxation and single point, in our DFT code, 2 runs (180 atoms): 44 to 54 s each on one H100.", "r²SCAN force constants by finite differences, in our DFT code, 3 runs (180 atoms): 216 to 336 s each on 8 vCPUs (AMD EPYC).", "the molecule F₂ in each method, with its modes, in our DFT code (2 atoms): 213 s on 8 vCPUs (Intel Xeon).", "the molecule O₂ in each method, in our DFT code (2 atoms): 256 s on 8 vCPUs (AMD EPYC).", "rough r²SCAN relaxations of a search, in our DFT code (180 atoms): 45 s on 8 vCPUs (AMD EPYC).", "r²SCAN relaxation and single point, in our DFT code (180 atoms): 12 s on one H200.", "single points in HSE06, DD-PBE0, HISS, with the search for lower states, in our DFT code (180 atoms): 46 s on one H200.", "HSE06 relaxation and single point, in our DFT code (180 atoms): 25 s on one H200.", "single points in r²SCAN, HSE06, DD-PBE0, HISS, with the search for lower states, in our DFT code (180 atoms): 130 s on one H200.", "single points in HSE06, with the search for lower states, in our DFT code (180 atoms): 44 s on one H200."]}